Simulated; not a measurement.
{"formula": "La3OsCl3", "space_group": "P2_1/m", "property": "orbital make-up of the electronic states", "method": {"name": "r²SCAN+rVV10, with Löwdin's projections of the states", "program": "our DFT code", "known_error": "In our tests on 61 crystals, our DFT code and VASP agreed within 0.05 eV on a centre and 1 point on a share nine times in ten, but another choice of orbitals often changes a share by 10 to 60% of itself, and typically moves a centre by 0.1 eV, or by 0.3 for an early metal's d and 0.7 for a metal's p."}, "notes": ["Our DFT code projects the states on free atoms' orbitals, made orthogonal by Löwdin's method, and our own script averages over energy, so counts and shares are approximate.", "A shell's centre is the mean energy of the middle 80% of its filled states, over all its element's atoms, and its marks are the means around their 10% and 90% points. Its count includes its share of the bonds, so a formally empty shell has one too.", "Energies are from the Fermi level, and states are counted down to −12 eV, or −17 for La 5d and Cl 3p. A shell may have gaps between its marks, so its centre is a mean and needn't be a level. Weight in a distant band can pull a mark far out, and the centre too.", "Densities of states are of both spins, and are converged to about 5%, except beside narrow peaks and in dips. Those at the Fermi level are averaged over about 0.1 eV, so beside a steep edge they take in its tail.", "The rest of the states lies in shells that aren't named, such as most elements' outer s, or in no orbital, as between the atoms. Most metals' empty p shells aren't projected on, so their neighbours' counts and shares take in part of that weight.", "The d shell of La is wide enough to take in part of the neighbours' states, so its weight in the filled states and at the Fermi level can be too high.", "The f shell of La is empty in the free atom, so its count is mixed in from other states, and its weight in the filled states and at the Fermi level depends much on the projection.", "These states are calculated without spin–orbit coupling, which would split Os 5d."], "caution": "The crystal's structure or ground state is in some doubt; see the notes after the results.", "values": {"filled_shells": {"La 5d": {"electrons_per_atom": 1.9, "centre_eV": -2.83, "lower_mark_eV": -6.3, "upper_mark_eV": -0.4}, "La 4f": {"electrons_per_atom": 0.2, "centre_eV": -2.5, "lower_mark_eV": -5.6, "upper_mark_eV": -0.9}, "Os 5d": {"electrons_per_atom": 7.0, "centre_eV": -2.27, "lower_mark_eV": -3.1, "upper_mark_eV": -1.6}, "Cl 3p": {"electrons_per_atom": 5.4, "centre_eV": -6.02, "lower_mark_eV": -6.6, "upper_mark_eV": -5.5}}, "states_at_the_fermi_level_per_eV_per_atom": 0.12, "mean_states_per_eV_per_atom_in_ranges_from_the_fermi_level": {"−1.5 to 0 eV": 0.21, "−0.3 to 0 eV": 0.27, "0 to 0.3 eV": 0.25, "0 to 1.5 eV": 0.77}, "shares_at_the_fermi_level_percent": {"La 5d": 71, "La 4f": 6, "Os 5d": 4, "Cl 3p": 3, "the rest": 17}, "states_at_the_fermi_level_per_eV_per_atom_of_its_element": {"La 5d": 0.19, "La 4f": 0.016, "Os 5d": 0.031, "Cl 3p": 0.007}}, "structure": {"cell": {"a": 8.721, "b": 4.244, "c": 11.643, "beta": 97.25}, "sites": [["La", "2e", 0.1, 0.25, 0.3869], ["La", "2e", 0.1506, 0.25, 0.8593], ["La", "2e", 0.6467, 0.25, 0.3627], ["Os", "2e", 0.1337, 0.25, 0.6375], ["Cl", "2e", 0.0895, 0.25, 0.1193], ["Cl", "2e", 0.6204, 0.25, 0.6225], ["Cl", "2e", 0.6178, 0.25, 0.1082]], "relaxed_in": "r²SCAN+rVV10", "starting_structure": "a calculated one from the Alexandria database"}, "ground_state": {"method": "r²SCAN+rVV10", "program": "our DFT code", "energy_above_hull_meV_per_atom": 0, "magnetic_order": "none"}, "notes_on_the_results": {"notes": ["Within 1.5 eV of the Fermi level the density of states, per eV and atom and averaged over about 0.1 eV, is highest (1.90) at the upper end of that range. Unaveraged, it is under 0.002, as in a gap or a very light band, from about −1.43 to −1.08 eV.", "The remaining notes are on the crystal's structure and ground state.", "The ground state's bands, in r²SCAN+rVV10, touch or overlap only slightly, and that functional can close a real gap."]}, "run_times": {"this_property": ["Our DFT code, r²SCAN+rVV10 single point with density of states (14 atoms, 108 k-points, 768-point k-mesh for the density of states): 1.9 min on 16 vCPUs (Intel Xeon)."]}}